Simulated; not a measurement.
{"formula": "Fe3Co4Ga", "space_group": "P4/mmm", "property": "magnetic ground state among collinear orders", "method": {"name": "r²SCAN", "program": "dft", "known_error": "On metals of V to Ni other than oxides and halides in our tests, it told rightly whether a magnet has a net moment or is an antiferromagnet in 82 of 96, made strong magnets' net moments 14% too large on average, and gave moments to 13 of 22 that have no magnetic order. Its competing phases and elements may have used one too. Put on one zero, their energies agreed within 0.13 meV per atom in nine of ten, but about one magnetic run in fifty ended in another state."}, "notes": ["The moments are spins alone, and a site's is that within a sphere whose radius is about 0.4 of its atom's shortest bond.", "A label such as Fe1 counts that element's sites, in the structure's order.", "The polarisation is averaged over about 0.1 eV.", "Moments that are too large can reverse the polarisation's sign, as they do in iron.", "In our tests r²SCAN made most magnetic metals' net moments too large, a few by over half. A weak moment can be several times too large, and even a large one may not be real."], "caution": "Some of these results are doubtful; see the notes after them.", "values": {"magnetic_order": "ferromagnetic", "kind_of_order_is_decided_in_this_method": true, "net_moment_μB_per_formula_unit": 14.97, "magnetisation_T": 1.9, "site_moments_μB": {"Fe1": 3.07, "Fe2": 3.04, "Fe3": 3.01, "Co": 1.7, "Ga": -0.07}, "spin_polarisation_at_fermi_level_percent": 80, "list_of_orders": [{"order": "parallel spins", "energy_meV_per_magnetic_atom": 0}, {"order": "spins opposed in none of the Co–Fe1 pairs at 2.44 Å, none of the Co–Fe3 pairs at 2.44 Å, all of the Co–Fe2 pairs at 2.48 Å and none of the Co–Co pairs at 2.77 Å", "energy_meV_per_magnetic_atom": 241}, {"order": "parallel spins on Fe1, Fe2 and Co with Fe3 opposed (0.8 to 3.1 μB on Fe)", "energy_meV_per_magnetic_atom": 255}, {"order": "spins opposed in all of the Co–Fe1 pairs at 2.44 Å, none of the Co–Fe3 pairs at 2.44 Å, none of the Co–Fe2 pairs at 2.48 Å and none of the Co–Co pairs at 2.77 Å", "energy_meV_per_magnetic_atom": 286}]}, "structure": {"cell": {"a": 4.016, "c": 5.69}, "sites": [["Fe", "1a", 0, 0, 0], ["Fe", "1b", 0, 0, 0.5], ["Fe", "1c", 0.5, 0.5, 0], ["Co", "4i", 0, 0.5, 0.2435], ["Ga", "1d", 0.5, 0.5, 0.5]], "relaxed_in": "r²SCAN", "starting_structure": "a calculated one from the Alexandria database"}, "ground_state": {"method": "r²SCAN", "program": "dft", "energy_above_hull_meV_per_atom": 0}, "notes_on_the_results": {"notes": ["By their coarse meshes of k-points, the list's energies can be several meV off.", "This is the lowest state found from 17 collinear starts. The list's distances and energies, per Fe or Co atom, are from rougher runs with fewer k-points, on the structure relaxed from parallel spins. With the two compared states relaxed and with the full k-points, the best other state lies 241 meV per Fe or Co atom higher. The list leaves out further states, from +363 up."]}}